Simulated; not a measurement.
{"series": "Responses to fields and strains: GaN with n In on cation sites, in a cell of 48 formula units, as a film at 0% strain", "what_changes": "the number n", "about": "These values are gathered from the members' own records, and the series may have further members that aren't given here. A pair of members is compared in the methods that have both. The methods disagree on it if two put it in opposite orders, each by more than any stated margin, and it's otherwise too close to tell if one is within that margin. Signs are counted likewise. A percentage is null where the mean size is within the margin. Agreement between methods doesn't show that they're right.", "quantities": [{"quantity": "the wurtzite phase's static permittivity along c", "methods_and_checks": ["DFT, for one domain at 0 K, from structures that the learned potential PET-MAD proposed. Each functional has its own relaxations. Against measurements, the static permittivity of stress-free cells in r²SCAN+rVV10 had errors of +0 to +1% (2 values) in GaN."], "members": [{"member": "n = 0 (Ga48N48)", "r²SCAN+rVV10": 10.54, "r²SCAN": 10.63, "PBEsol": 11.19, "LDA": 10.7}, {"member": "n = 4 (Ga44In4N48)", "r²SCAN+rVV10": 10.87, "r²SCAN": 10.97, "PBEsol": 11.57, "LDA": 11.05}, {"member": "n = 8 (Ga40In8N48)", "r²SCAN+rVV10": 11.2, "r²SCAN": 11.3, "PBEsol": 11.96, "LDA": 11.4}, {"member": "n = 16 (Ga32In16N48)", "r²SCAN+rVV10": 11.85, "r²SCAN": 11.96, "PBEsol": 12.8, "LDA": 12.15}], "agreement": {"margin": 0.05, "all methods": {"on_each_member's_sign": {"agree": 4, "disagree": 0}, "on_each_pair's_order": {"agree": 6, "disagree": 0}}, "r²SCAN against r²SCAN+rVV10": {"on_each_member's_sign": {"agree": 4, "disagree": 0}, "on_each_pair's_order": {"agree": 6, "disagree": 0}, "mean_difference": 0.1, "mean_absolute_difference_as_percent_of_the_mean_size": 0.9, "mean_absolute_difference_in_changes_between_members_as_percent_of_their_mean_size": 1.4}, "PBEsol against r²SCAN+rVV10": {"on_each_member's_sign": {"agree": 4, "disagree": 0}, "on_each_pair's_order": {"agree": 6, "disagree": 0}, "mean_difference": 0.765, "mean_absolute_difference_as_percent_of_the_mean_size": 6.9, "mean_absolute_difference_in_changes_between_members_as_percent_of_their_mean_size": 22.5}, "LDA against r²SCAN+rVV10": {"on_each_member's_sign": {"agree": 4, "disagree": 0}, "on_each_pair's_order": {"agree": 6, "disagree": 0}, "mean_difference": 0.21, "mean_absolute_difference_as_percent_of_the_mean_size": 1.9, "mean_absolute_difference_in_changes_between_members_as_percent_of_their_mean_size": 10.3}}}, {"quantity": "the wurtzite phase's e33, in C/m²", "methods_and_checks": ["DFT, for one domain at 0 K, from structures that the learned potential PET-MAD proposed. Each functional has its own relaxations. This quantity wasn't checked against measurements in GaN."], "members": [{"member": "n = 0 (Ga48N48)", "r²SCAN+rVV10": 0.79, "r²SCAN": 0.73, "PBEsol": 0.75, "LDA": 0.81}, {"member": "n = 4 (Ga44In4N48)", "r²SCAN+rVV10": 0.85, "r²SCAN": 0.78, "PBEsol": 0.79, "LDA": 0.86}, {"member": "n = 8 (Ga40In8N48)", "r²SCAN+rVV10": 0.89, "r²SCAN": 0.83, "PBEsol": 0.84, "LDA": 0.9}, {"member": "n = 16 (Ga32In16N48)", "r²SCAN+rVV10": 0.98, "r²SCAN": 0.91, "PBEsol": 0.91, "LDA": 0.98}], "agreement": {"margin": 0.015, "all methods": {"on_each_member's_sign": {"agree": 4, "disagree": 0}, "on_each_pair's_order": {"agree": 6, "disagree": 0}}, "r²SCAN against r²SCAN+rVV10": {"on_each_member's_sign": {"agree": 4, "disagree": 0}, "on_each_pair's_order": {"agree": 6, "disagree": 0}, "mean_difference": -0.065, "mean_absolute_difference_as_percent_of_the_mean_size": 7.4, "mean_absolute_difference_in_changes_between_members_as_percent_of_their_mean_size": 6.6}, "PBEsol against r²SCAN+rVV10": {"on_each_member's_sign": {"agree": 4, "disagree": 0}, "on_each_pair's_order": {"agree": 6, "disagree": 0}, "mean_difference": -0.055, "mean_absolute_difference_as_percent_of_the_mean_size": 6.3, "mean_absolute_difference_in_changes_between_members_as_percent_of_their_mean_size": 16.4}, "LDA against r²SCAN+rVV10": {"on_each_member's_sign": {"agree": 4, "disagree": 0}, "on_each_pair's_order": {"agree": 6, "disagree": 0}, "mean_difference": 0.01, "mean_absolute_difference_as_percent_of_the_mean_size": 1.1, "mean_absolute_difference_in_changes_between_members_as_percent_of_their_mean_size": 9.8}}}, {"quantity": "the wurtzite phase's d33 with its plane clamped, in pm/V", "methods_and_checks": ["DFT, for one domain at 0 K, from structures that the learned potential PET-MAD proposed. Each functional has its own relaxations. This quantity wasn't checked against measurements in GaN."], "members": [{"member": "n = 0 (Ga48N48)", "r²SCAN+rVV10": 1.96, "r²SCAN": 1.82, "PBEsol": 1.96, "LDA": 1.98}, {"member": "n = 4 (Ga44In4N48)", "r²SCAN+rVV10": 2.21, "r²SCAN": 2.06, "PBEsol": 2.19, "LDA": 2.21}, {"member": "n = 8 (Ga40In8N48)", "r²SCAN+rVV10": 2.47, "r²SCAN": 2.32, "PBEsol": 2.43, "LDA": 2.45}, {"member": "n = 16 (Ga32In16N48)", "r²SCAN+rVV10": 2.99, "r²SCAN": 2.82, "PBEsol": 2.92, "LDA": 2.92}], "agreement": {"margin": 0.05, "all methods": {"on_each_member's_sign": {"agree": 4, "disagree": 0}, "on_each_pair's_order": {"agree": 6, "disagree": 0}}, "r²SCAN against r²SCAN+rVV10": {"on_each_member's_sign": {"agree": 4, "disagree": 0}, "on_each_pair's_order": {"agree": 6, "disagree": 0}, "mean_difference": -0.153, "mean_absolute_difference_as_percent_of_the_mean_size": 6.3, "mean_absolute_difference_in_changes_between_members_as_percent_of_their_mean_size": 2.7}, "PBEsol against r²SCAN+rVV10": {"on_each_member's_sign": {"agree": 4, "disagree": 0}, "on_each_pair's_order": {"agree": 6, "disagree": 0}, "mean_difference": -0.0325, "mean_absolute_difference_as_percent_of_the_mean_size": 1.3, "mean_absolute_difference_in_changes_between_members_as_percent_of_their_mean_size": 6.9}, "LDA against r²SCAN+rVV10": {"on_each_member's_sign": {"agree": 4, "disagree": 0}, "on_each_pair's_order": {"agree": 6, "disagree": 0}, "mean_difference": -0.0175, "mean_absolute_difference_as_percent_of_the_mean_size": 1.1, "mean_absolute_difference_in_changes_between_members_as_percent_of_their_mean_size": 8.7}}}, {"quantity": "the wurtzite phase's thickness coupling kt², in %", "methods_and_checks": ["DFT, for one domain at 0 K, from structures that the learned potential PET-MAD proposed. Each functional has its own relaxations. This quantity wasn't checked against measurements in GaN."], "members": [{"member": "n = 0 (Ga48N48)", "r²SCAN+rVV10": 1.6, "r²SCAN": 1.4, "PBEsol": 1.5, "LDA": 1.7}, {"member": "n = 4 (Ga44In4N48)", "r²SCAN+rVV10": 1.9, "r²SCAN": 1.6, "PBEsol": 1.7, "LDA": 1.9}, {"member": "n = 8 (Ga40In8N48)", "r²SCAN+rVV10": 2.2, "r²SCAN": 1.9, "PBEsol": 1.9, "LDA": 2.1}, {"member": "n = 16 (Ga32In16N48)", "r²SCAN+rVV10": 2.7, "r²SCAN": 2.4, "PBEsol": 2.3, "LDA": 2.6}], "agreement": {"margin": 0.15, "all methods": {"on_each_member's_sign": {"agree": 4, "disagree": 0}, "on_each_pair's_order": {"agree": 6, "disagree": 0}}, "r²SCAN against r²SCAN+rVV10": {"on_each_member's_sign": {"agree": 4, "disagree": 0}, "on_each_pair's_order": {"agree": 6, "disagree": 0}, "mean_difference": -0.275, "mean_absolute_difference_as_percent_of_the_mean_size": 13.1, "mean_absolute_difference_in_changes_between_members_as_percent_of_their_mean_size": 8.3}, "PBEsol against r²SCAN+rVV10": {"on_each_member's_sign": {"agree": 4, "disagree": 0}, "on_each_pair's_order": {"agree": 6, "disagree": 0}, "mean_difference": -0.25, "mean_absolute_difference_as_percent_of_the_mean_size": 11.9, "mean_absolute_difference_in_changes_between_members_as_percent_of_their_mean_size": 27.8}, "LDA against r²SCAN+rVV10": {"on_each_member's_sign": {"agree": 4, "disagree": 0}, "on_each_pair's_order": {"agree": 6, "disagree": 0}, "mean_difference": -0.025, "mean_absolute_difference_as_percent_of_the_mean_size": 3.6, "mean_absolute_difference_in_changes_between_members_as_percent_of_their_mean_size": 19.4}}}, {"quantity": "the wurtzite phase's C33, in GPa", "methods_and_checks": ["DFT, for one domain at 0 K, from structures that the learned potential PET-MAD proposed. Each functional has its own relaxations. Against measurements, the stiffness of stress-free cells in r²SCAN+rVV10 had errors of −2 to +5% (5 values) in GaN."], "members": [{"member": "n = 0 (Ga48N48)", "r²SCAN+rVV10": 404.0, "r²SCAN": 399.0, "PBEsol": 382.0, "LDA": 409.0}, {"member": "n = 4 (Ga44In4N48)", "r²SCAN+rVV10": 382.0, "r²SCAN": 377.0, "PBEsol": 362.0, "LDA": 388.0}, {"member": "n = 8 (Ga40In8N48)", "r²SCAN+rVV10": 362.0, "r²SCAN": 358.0, "PBEsol": 344.0, "LDA": 369.0}, {"member": "n = 16 (Ga32In16N48)", "r²SCAN+rVV10": 328.0, "r²SCAN": 324.0, "PBEsol": 313.0, "LDA": 335.0}], "agreement": {"margin": 1.5, "all methods": {"on_each_member's_sign": {"agree": 4, "disagree": 0}, "on_each_pair's_order": {"agree": 6, "disagree": 0}}, "r²SCAN against r²SCAN+rVV10": {"on_each_member's_sign": {"agree": 4, "disagree": 0}, "on_each_pair's_order": {"agree": 6, "disagree": 0}, "mean_difference": -4.5, "mean_absolute_difference_as_percent_of_the_mean_size": 1.2, "mean_absolute_difference_in_changes_between_members_as_percent_of_their_mean_size": 1.6}, "PBEsol against r²SCAN+rVV10": {"on_each_member's_sign": {"agree": 4, "disagree": 0}, "on_each_pair's_order": {"agree": 6, "disagree": 0}, "mean_difference": -18.8, "mean_absolute_difference_as_percent_of_the_mean_size": 5.1, "mean_absolute_difference_in_changes_between_members_as_percent_of_their_mean_size": 9.3}, "LDA against r²SCAN+rVV10": {"on_each_member's_sign": {"agree": 4, "disagree": 0}, "on_each_pair's_order": {"agree": 6, "disagree": 0}, "mean_difference": 6.25, "mean_absolute_difference_as_percent_of_the_mean_size": 1.7, "mean_absolute_difference_in_changes_between_members_as_percent_of_their_mean_size": 2.8}}}]}